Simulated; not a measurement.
{"formula": "C15H9NO2", "space_group": "P-1", "property": "relaxed structure and formation energy", "method": {"name": "r²SCAN+rVV10", "program": "dft", "known_error": "On molecular and organic crystals with hydrogen in our tests, none with a Hubbard U, it put 14 formation energies 0.1 eV per atom below their measured enthalpies, and made volumes 5% too small, on average. Its competing phases and elements may have used any of our builds. Put on one zero, their energies agreed within 0.13 meV per atom in nine of ten, but about one magnetic run in fifty ended in another state."}, "notes": ["The hull is built from a list of measured and predicted phases of these elements, in the same method. Most of those were relaxed by a learned potential and then loosely by DFT, which in a few left the potential's cell as it was.", "The formation energy leaves out zero-point energy, which matters with so much hydrogen.", "The cohesive energy is relative to free atoms, and not to free molecules.", "An organic compound can lie far above the hull and still keep, since its bonds change only over high barriers.", "The groups are judged by their atoms' distances, and leave out bonds to metals.", "A label such as C1 counts that element's sites, in the structure's order.", "The formation energy is relative to graphite, H₂ molecules, O₂ molecules and N₂ molecules.", "Our list of phases has no other structure of this formula, so none was compared."], "caution": "Some of these results are doubtful; see the notes after them.", "values": {"formation_energy_eV_per_atom": -0.049, "energy_above_hull_meV_per_atom": 269, "cohesive_energy_eV_per_atom": 5.5, "band_gap_eV": 0.97, "gap_is_direct": false, "least_direct_gap_eV": 0.98, "density_g_per_cm3": 1.54, "volume_Å3_per_atom": 9.4, "magnetic_order": "none", "covalent_groups_of_non_metals_per_formula_unit": {"C15H9NO2": 1}, "dimensions_of_bonding": 0, "is_polar": false, "nearest_neighbours_Å": {"C–H": 1.08, "C–O": 1.22, "C–N": 1.3, "C–C": 1.38}, "neighbours": {"C1, C2, C3, C4, C9, C11, C12, C14 and C15": "1 H at 1.08 to 1.09 Å and 2 C at 1.38 to 1.40 Å (C–C–C 120 to 121°)", "C5 and C7": "1 N at 1.30 to 1.39 Å and 2 C at 1.40 to 1.50 Å", "C6 and C10": "3 C at 1.39 to 1.46 Å", "C8 and C13": "1 O at 1.22 Å and 2 C at 1.46 to 1.53 Å", "H1, H2, H3, H4, H5, H6, H7, H8 and H9": "1 C at 1.08 to 1.09 Å", "O1 and O2": "1 C at 1.22 Å", "N": "2 C at 1.30 and 1.39 Å (121° apart)"}, "lowest_mixture_of_other_formulas": [{"formula": "C", "share_of_atoms": 0.537}, {"formula": "NH3·H2O", "space_group": "Pbca", "share_of_atoms": 0.259, "formation_energy_eV_per_atom": -0.675}, {"formula": "H2O", "space_group": "R-3", "share_of_atoms": 0.111, "formation_energy_eV_per_atom": -1.067, "structure_is_from": "the Materials Project"}, {"formula": "CH4", "space_group": "I-43m", "share_of_atoms": 0.093, "formation_energy_eV_per_atom": -0.258, "structure_is_from": "the Materials Project"}], "energy_above_that_mixture_meV_per_atom": 269}, "structure": {"cell": {"a": 3.652, "b": 11.955, "c": 12.95, "alpha": 115.26, "beta": 92.2, "gamma": 94.83}, "sites": [["C", "2i", 0.0126, 0.4397, 0.1286], ["C", "2i", 0.0183, 0.3355, 0.2529], ["C", "2i", 0.0799, 0.3373, 0.1483], ["C", "2i", 0.1134, 0.563, 0.6613], ["C", "2i", 0.1214, 0.4573, 0.7861], ["C", "2i", 0.1804, 0.4596, 0.6796], ["C", "2i", 0.3147, 0.2607, 0.7383], ["C", "2i", 0.3243, 0.3536, 0.5904], ["C", "2i", 0.3272, 0.0343, 0.6812], ["C", "2i", 0.3785, 0.1571, 0.7662], ["C", "2i", 0.3913, 0.9369, 0.7083], ["C", "2i", 0.4336, 0.9164, 0.0953], ["C", "2i", 0.4413, 0.2552, 0.6276], ["C", "2i", 0.4873, 0.0383, 0.1802], ["C", "2i", 0.5027, 0.819, 0.1217], ["H", "2i", 0.0643, 0.4409, 0.0471], ["H", "2i", 0.0719, 0.2561, 0.2686], ["H", "2i", 0.1716, 0.564, 0.5804], ["H", "2i", 0.1829, 0.2586, 0.0807], ["H", "2i", 0.2324, 0.0147, 0.5944], ["H", "2i", 0.3319, 0.8979, 0.0091], ["H", "2i", 0.3537, 0.8424, 0.6414], ["H", "2i", 0.4553, 0.7233, 0.0577], ["H", "2i", 0.431, 0.1142, 0.1592], ["O", "2i", 0.3432, 0.8157, 0.4265], ["O", "2i", 0.3635, 0.3405, 0.4931], ["N", "2i", 0.1831, 0.3584, 0.8119]], "relaxed_in": "r²SCAN+rVV10", "before_relaxation": {"source": "a measured one from the Crystallography Open Database", "space_group": "P-1", "cell": {"a": 3.822, "b": 12.122, "c": 13.194, "alpha": 115.26, "beta": 91.28, "gamma": 93.45}, "sites": [["C", "2i", 0.0031, 0.4416, 0.131], ["C", "2i", 0.0171, 0.3394, 0.2526], ["C", "2i", 0.0757, 0.3407, 0.1499], ["C", "2i", 0.1176, 0.5616, 0.663], ["C", "2i", 0.1353, 0.4582, 0.7853], ["C", "2i", 0.1927, 0.46, 0.6811], ["C", "2i", 0.3351, 0.2635, 0.7389], ["C", "2i", 0.3401, 0.3546, 0.5929], ["C", "2i", 0.3414, 0.0398, 0.6859], ["C", "2i", 0.3971, 0.1602, 0.7669], ["C", "2i", 0.3968, 0.9441, 0.7134], ["C", "2i", 0.4295, 0.9133, 0.0983], ["C", "2i", 0.4594, 0.2578, 0.6296], ["C", "2i", 0.4894, 0.0327, 0.1792], ["C", "2i", 0.4887, 0.8169, 0.1249], ["H", "2i", 0.0473, 0.442, 0.0621], ["H", "2i", 0.0685, 0.2718, 0.2647], ["H", "2i", 0.1582, 0.5626, 0.5942], ["H", "2i", 0.1645, 0.2734, 0.0931], ["H", "2i", 0.2668, 0.0238, 0.6131], ["H", "2i", 0.3495, 0.8978, 0.0261], ["H", "2i", 0.357, 0.8638, 0.6592], ["H", "2i", 0.4518, 0.7368, 0.0702], ["H", "2i", 0.4526, 0.0973, 0.1609], ["O", "2i", 0.3318, 0.8129, 0.4247], ["O", "2i", 0.3795, 0.3414, 0.4978], ["N", "2i", 0.1992, 0.3587, 0.8109]]}}, "measured": ["Measured at an unlisted temperature: a = 3.822 Å, b = 12.122 Å, c = 13.194 Å, α = 115.26°, β = 91.28° and γ = 93.45° (Ganszky et al., Zeitschrift für Kristallographie - New Crystal Structures 222, 259, 2007; COD 8102143). The relaxed volume is 7.8% smaller. In the measured cell, the relaxed fractional coordinates put every atom but H within 0.09 Å of its measured place, and every H within 0.27 Å. A measured place of H is often rough, above all where it was found with X-rays, which hardly see H and put it too near the atom that it is bonded to."], "notes_on_the_results": {"notes": ["DFT reaches this structure both by itself and after a learned potential has taken the relaxation's first steps. No distortion of lower symmetry was looked for, except any that an order of spins or orbitals brings, so the crystal may be unstable against one.", "Its volume ends 8% smaller than in the measured structure from which it began. The calculation leaves out thermal and zero-point expansion.", "The strongest bonds, judged by their lengths, form separate C₁₅H₉O₂N groups, and the shortest contact between those is H–H at 2.24 Å. Between atoms other than H it is C–O at 2.89 Å.", "No moments survive from a start with parallel spins.", "The band gap is indirect, from the zone-boundary point k = (0, 0, 0.5) to Γ. At their nearest, the two edges' k-points lie 0.27 Å⁻¹ apart. The least direct gap lies at the zone-boundary point k = (0, 0, 0.5). Here k is in the reciprocal axes of the conventional cell.", "In our tests on crystals of molecules, so narrow a gap in r²SCAN+rVV10 was typically 25 to 40% narrower than HSE06's, which may itself be too narrow."]}, "run_times": {"relaxation_and_ground_state": ["The learned potential PET-MAD, first guess at the structure, which DFT may not use (54 atoms): 38 s on 4 vCPUs (AMD EPYC).", "r²SCAN+rVV10 single point, 2 runs (54 atoms, 20 k-points, spin-polarised): 11 to 16 s each on 16 vCPUs (AMD EPYC).", "r²SCAN+rVV10 relaxation, 5 runs (54 atoms): from 7 s (24 k-points, 2 steps) to 23 s (90 k-points, 2 steps) on 16 vCPUs (AMD EPYC), summing to 83 s.", "r²SCAN+rVV10 single point with band energies, 2 runs (54 atoms, 60 k-points): 13 s (bands at 15 k-points) and 29 s (bands at 133 k-points) on 16 vCPUs (AMD EPYC).", "Together these used 43 vCPU-minutes."]}}